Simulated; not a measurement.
{"formula": "Ni3Al2Si", "space_group": "Cmmm", "property": "optical response and colour of a metal", "method": {"name": "r²SCAN", "program": "dft", "known_error": "In our tests on 21 metals, its reflectance near 633 nm missed the measured one by 4 percentage points in the median, but by 19 to 28 in copper, TiN and AuAl₂, and in an earlier test by 38 in VN."}, "notes": ["The spectrum is that of independent particles, without local fields or spin–orbit coupling. The free electrons' damping isn't calculated, but taken as 0.1 eV. The transitions between bands are smeared by 0.1 eV, and their lifetimes, which would smooth peaks and dips, are left out.", "A reflectance is a flat surface's at normal incidence, and the colour is that of its mirror reflection in daylight. They and ε are means over polarisations. The film is free-standing and has that mean ε, and the sunlight is AM1.5G. The sphere is far smaller than the wavelength, and a value for a range is a mean over photon energy.", "The lowest plasmon is taken as the first energy at which ε₁ rises through zero with an ε₂ under 2, or under 5 if that zero is sharp. The strongest peak of energy loss can lie far higher. Over 8 eV ε₁ often grazes zero, so the plasmon can be many eV wide, and another zero could have counted. Its energy hasn't been tested against measurement."], "structure": {"cell": {"a": 3.251, "b": 11.576, "c": 3.66}, "sites": [["Ni", "2a", 0, 0, 0], ["Ni", "4j", 0, 0.1605, 0.5], ["Al", "4i", 0, 0.3379, 0], ["Si", "2c", 0.5, 0, 0.5]], "relaxed_in": "r²SCAN", "starting_structure": "a calculated one from the Alexandria database"}, "values": {"unscreened_plasma_energy_of_free_electrons_eV": 5.65, "least_unscreened_plasma_energy_over_polarisations_eV": 4.28, "polarisation_of_plasmon_and_onset": "along a", "lowest_plasmon_eV": 19.1, "interband_onset_eV": null, "reflectance_percent": {"450 nm": 46, "550 nm": 47, "633 nm": 49, "650 nm": 51}, "permittivity_at_633_nm": {"ε1": 0.44, "ε2": 16}, "interband_ε2": {"0.5 eV": 21, "0.75 eV": 21, "1 eV": 16, "1.25 eV": 16, "1.5 eV": 21, "2 eV": 15, "3 eV": 13, "5 eV": 12}, "colour_CIELAB": {"L*": 75, "a*": 0, "b*": 2, "C*": 2}, "sunlight_absorbed_by_an_opaque_piece_percent": 44, "daylight_through_a_10_nm_film_percent": 28, "width_of_hyperbolic_range_eV": 0.0, "absorption_of_a_small_sphere_in_water_um2_per_um3": {"400 to 700 nm": 16, "700 to 1350 nm": 6.4}, "mean_interband_ε2_from_800_to_2500_nm": 19}, "ground_state": {"method": "r²SCAN", "program": "dft", "energy_above_hull_meV_per_atom": 89, "magnetic_order": "none"}, "notes_on_the_results": {"notes": ["The free electrons' plasma energy is 5.65 eV (7.1 along a, 4.3 along b and 5.2 along c). The plasmon is given for light polarised along a, where the crystal conducts best. That polarisation's ε₁ first rises through zero at 2.06 eV, but with an ε₂ of 17 that is too damped to count as a plasmon. The lowest zero that is sharp, or has little loss, is the plasmon at 19.10 eV.", "Up to 8 eV, the mean ε₂ of the transitions between bands has local peaks of 22 at 1.5 eV and 14 at 4.7 eV. For light polarised along a, the ε₂ of the transitions between bands is already over 1 at 0.3 eV, the lowest energy that is looked at, so no onset is given. A clear window, in which it stays under 1 just above the plasmon, is looked for only where the plasmon lies under 5 eV.", "At 633 nm, by axis, ε is −1.8 + 16i along a, −0.15 + 14i along b and 3.2 + 17i along c. Depending on the polarisation, it reflects 53% along a, 48% along b and 48% along c, a contrast of 5 points.", "Between 0.5 and 5 eV, a small sphere of it in water absorbs with its most prominent peak at 3.96 eV, where its cross-section for each volume is 33 μm² per μm³ and ε is 0.99 + 8.3i for the polarisation that absorbs most. The sphere's plasmon needs ε₁ near −3.5 and a small ε₂.", "From 2.29 eV to 3.83 eV, ε₁ is negative for one polarisation and positive for another, and that is the widest of several such stretches. But to count as hyperbolic it has to be larger in size than ε₂ in both, and no such range is 0.05 eV wide. Within that stretch it comes nearest at 3.08 eV, where ε is −3.8 + 12i along a, 4.9 + 11i along b and 0.86 + 14i along c."]}, "run_times": {"this_property": ["r²SCAN single point with independent-particle optics (6 atoms, 900 k-points, 450-point k-mesh for the optics, 72 bands, k·p interpolation between the k-points): 1.7 min on 4 vCPUs (Intel Xeon)."]}}